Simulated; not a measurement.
{"formula": "Mg2WO5", "space_group": "Cmcm", "property": "orbital make-up of the electronic states", "method": {"name": "r²SCAN, with Löwdin's projections of the states", "program": "our DFT code", "known_error": "In our tests on 61 crystals, our DFT code and VASP agreed within 0.05 eV on a centre and 1 point on a share nine times in ten, but another choice of orbitals often changes a share by 10 to 60% of itself, and typically moves a centre by 0.1 eV, or by 0.3 for an early metal's d and 0.7 for a metal's p."}, "notes": ["Our DFT code projects the states on free atoms' orbitals, made orthogonal by Löwdin's method, and our own script averages over energy, so counts and shares are approximate.", "A shell's centre is the mean energy of the middle 80% of its filled states, over all its element's atoms, and its marks are the means around their 10% and 90% points. Its count includes its share of the bonds, so a formally empty shell has one too.", "What a shell has below the lowest energy that is counted, as in the 2s bands of N, O and F, is left out, so its count can be short.", "Energies are from the valence-band top, and states are counted down to −12 eV. A shell may have gaps between its marks, so its centre is a mean and needn't be a level. Weight in a distant band can pull a mark far out, and the centre too.", "The shares of the highest filled and the lowest empty state are means over any states that are degenerate with them. Those within 0.3 eV can differ, since a flatter band nearby can outweigh that state.", "The rest of the states lies in shells that aren't named, such as most elements' outer s, or in no orbital, as between the atoms. Most metals' empty p shells aren't projected on, so their neighbours' counts and shares take in part of that weight.", "These states are calculated without spin–orbit coupling, which would split W 5d.", "The remaining notes are on the crystal's structure and ground state.", "The gap in r²SCAN is typically 20 to 30% too narrow, by our tests."], "values": {"filled_shells": {"W 5d": {"electrons_per_atom": 3.0, "centre_eV": -4.59, "lower_mark_eV": -6.0, "upper_mark_eV": -2.4}, "O 2p": {"electrons_per_atom": 5.1, "centre_eV": -2.44, "lower_mark_eV": -5.1, "upper_mark_eV": -0.7}}, "shares_within_0.3_eV_of_the_valence_band_top_percent": {"O 2p": 98, "the rest": 1}, "shares_within_0.3_eV_of_the_conduction_band_bottom_percent": {"W 5d": 65, "O 2p": 32, "the rest": 3}, "shares_of_the_highest_filled_state_percent": {"O 2p": 99, "the rest": 1}, "shares_of_the_lowest_empty_state_percent": {"W 5d": 68, "O 2p": 29, "the rest": 3}}, "structure": {"cell": {"a": 3.804, "b": 10.061, "c": 10.006}, "sites": [["Mg", "8f", 0, 0.1426, 0.0576], ["W", "4c", 0, 0.8223, 0.25], ["O", "4c", 0, 0.2838, 0.25], ["O", "8f", 0, 0.0446, 0.6243], ["O", "8f", 0, 0.2995, 0.5947]], "relaxed_in": "r²SCAN", "starting_structure": "a calculated one from the Alexandria database"}, "ground_state": {"method": "r²SCAN", "program": "our DFT code", "energy_above_hull_meV_per_atom": 74, "magnetic_order": "none"}, "run_times": {"this_property": ["Our DFT code, r²SCAN single point with density of states (16 atoms, 147 k-points, 1,536-point k-mesh for the density of states): 19 s on 16 vCPUs (AMD EPYC)."]}}